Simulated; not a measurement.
{"formula": "CuAl3P2Se2", "space_group": "P-4m2", "property": "point defect", "of": {"defect": "O on P's site"}, "method": {"name": "HSE06 supercell at one k-point, with the atoms held where r²SCAN left them after a search in PBEsol, and corrected for its size", "program": "VASP 6.6.1, with our DFT code for the band gap and the permittivities, and pydefect 0.10.1 for the correction"}, "notes": ["Charges from +1 to −1 were calculated, in a supercell of 64 atoms whose images lie 11.0 Å apart. There, at one mean-value k-point, away from Γ, VASP relaxed twelve defect structures with PBEsol, and then, with r²SCAN, the best at each charge that the defect held. A relaxation stops, often at its first step in the second functional, once it is predicted to gain under 4 meV more in the first or 8 meV in the second, and that gain is counted. One that runs out of steps may have up to 50 meV left. The size correction (after Kumagai and Oba) uses a static permittivity of 9.1 to 9.2 by axis.", "Only the nearest neighbours are listed, so longer bonds may be left out.", "The remaining notes are on the crystal's structure and ground state.", "r²SCAN puts Cu's and Ag's filled d levels too high, so such a compound's gap is typically 0.6 to 1.1 eV too narrow, and can close."], "structure": {"cell": {"a": 3.891, "c": 11.126}, "sites": [["Cu", "1a", 0, 0, 0], ["Al", "1d", 0, 0, 0.5], ["Al", "2f", 0.5, 0.5, 0.2558], ["P", "2g", 0, 0.5, 0.3773], ["Se", "2g", 0, 0.5, 0.8731]], "relaxed_in": "r²SCAN", "starting_structure": "a calculated one, made by putting other elements into a structure from the Materials Project or the Crystallography Open Database and relaxing it with the learned potential PET-OMat"}, "values": {"host_band_gap_eV": 1.91, "stable_charges": [1, -1], "further_charges_may_be_stable": true, "transition_levels": [{"charges": "+1/-1", "above_valence_band_eV": 1.13, "below_conduction_band_eV": 0.77}]}, "ground_state": {"method": "r²SCAN", "program": "our DFT code", "energy_above_hull_meV_per_atom": 6, "magnetic_order": "none"}, "notes_on_the_results": {"notes": ["VASP then ran HSE06 on three of the defect's structures and on the perfect cell, with the atoms held. Those are the states that were stable in r²SCAN or might become so, and the hybrid hasn't tested any other charge. The valence-band top is the perfect cell's highest level, moved by r²SCAN's step from its k-point to the true top, and the gap of 1.9 eV is HSE06's by our DFT code.", "As the Fermi level rises through the gap, the defect's charge goes from +1 to −1. (+1/−1) lies 1.13 eV above the valence-band top and 0.77 eV below the conduction-band bottom. It takes more than one electron at once, but there the charge 0 lies 0.02 eV higher, so near that a negative U isn't shown.", "Counting from the valence-band top, the study from r²SCAN's energies, in the same gap, has (+1/−1) at 1.23 eV.", "At a charge of +1, it has 3 Al at 1.91 Å, where P had 4 Al at 2.37 Å (of which 1 Al is now 4.22 Å away), and lies 0.6 Å off the site, and one Al atom has moved 1.3 Å away from the defect's site. At a charge of −1, it has 3 Al at 1.83 to 1.98 Å, where P had 4 Al at 2.37 Å (of which 1 Al is now 3.09 Å away), and lies 0.8 Å off the site, and one Al atom has moved 0.9 Å towards the defect's site."], "on_the_method": {"known_error": "Twenty donors' levels were 0.13 eV from measured ones on average, but the eight deeper than 0.1 eV were 0.3 off and the worst 1.2."}}, "run_times": {"this_property": ["Our DFT code, r²SCAN single point (8 atoms, 50 k-points): 7 s on 4 vCPUs (AMD EPYC).", "Our DFT code, HSE06 single point with band energies (8 atoms, 147 k-points, bands at 3 k-points): 71 s on 16 vCPUs (AMD EPYC).", "Our DFT code, r²SCAN single point with band energies (8 atoms, 128 k-points, bands at 4 k-points): 8 s on 4 vCPUs (AMD EPYC).", "Our DFT code, r²SCAN DFPT Γ-point phonons, permittivity and Born charges with their ground state (8 atoms, 128 k-points, further k-points of its own for the field's response): 35 s on 16 vCPUs (AMD EPYC).", "pydefect, finite-size charge corrections, 12 runs: 2 to 3 s each on 4 vCPUs, summing to 26 s.", "Its runs, timed or not, include those on the perfect crystal, and the semilocal search for the defect's structures."]}}